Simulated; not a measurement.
{"material": "amorphous SiO₂/largely crystalline HfO₂ with an oxide layer of 75% Te and 25% Zr", "family": "dipole layers between amorphous silica and largely crystalline hafnia", "design": {"dopant": "Te", "codopant": "Zr", "share": 25}, "added_cations_1e14_per_cm2": {"Te": 5.44, "Zr": 1.81}, "method": "Learned potentials made this structure. NEP89 quenched the two films, and PET-MAD relaxed them, and then, with every mass set to 25 u, melted the middle of the stack at 5000 K, held it at 3200 K for 4.5 ps, cooled it to 1400 K in 9 ps and then to 100 K, and relaxed it. r²SCAN at 500 eV (PAW, Γ point, dipole correction) then relaxed it for up to 12 steps, towards 0.12 eV/Å. Atoms tagged 0 stayed where the potentials put them, and those tagged 2 moved as one body. The undoped stacks' and crystalline oxides' values were calculated beforehand in the DFT code, with the same PAW files. A threshold shift is the vacuum step of a blank, which is the same stack with a layer of HfO₂, less this stack's.", "check_against_measurements": "This method missed its check: for six elements, differences between mean shifts were 0.32 V off, where 0.25 was allowed and predicting no change gives 0.44. That supports a large change's direction, and not its size. The other quantities are unchecked. No measured shift was compared for Te. No measured shift was compared for Zr.", "limits": "There is no silicon channel, gate metal or fixed charge, and the layer was put at the interface by hand. The potentials have no explicit long-range electrostatics. PET-MAD's energies favour large dipoles more than r²SCAN's do, so it probably exaggerates differences between layers. The slab's free faces can set its gap. The melt's height is fixed by an assumed volume for each oxide, which the added thickness mostly repeats.", "note": "This is one small glass. Its step scatters from glass to glass by 0.6 to 1.2 V, depending on the layer, so only the mean of many is a prediction. A state's shares are as the DFT code divides it among the atoms, and another division would give other shares.", "zero_of_the_shifts": "The blank only adds HfO₂ to HfO₂, which should shift nothing, yet its vacuum step lies 0.26 ± 0.05 V from that of the stack with no layer, for an unknown cause. So the zero of these shifts is unsure by about that much, and those from the blank were mostly more negative than the measured ones.", "threshold_shift_of_all_cells_V": {"mean": -0.697, "standard_error": 0.067, "cells": 126, "mean_from_the_stack_with_no_layer": -0.439}, "r2SCAN": {"vacuum_step_hafnia_less_silica_eV": -0.907, "slab_gap_eV": 3.427, "highest_filled_state_shares": {"O": 0.95, "Si": 0.0, "Hf": 0.04, "Te": 0.0, "Zr": 0.0}, "lowest_empty_state_shares": {"O": 0.45, "Si": 0.01, "Hf": 0.05, "Te": 0.49, "Zr": 0.0}, "threshold_shift_V": -0.476, "largest_force_left_eV_per_angstrom": 0.103, "dopants": {"Te": {"effective_coordination_number": 3.24, "oxygen_bond_angstrom": 1.925, "share_of_its_oxygens_on_Si": 0.17, "share_of_its_oxygens_on_Hf": 0.56}, "Zr": {"effective_coordination_number": 6.14, "oxygen_bond_angstrom": 2.117, "share_of_its_oxygens_on_Si": 0.08, "share_of_its_oxygens_on_Hf": 0.75}}, "Si_O_Si_bridges": 45, "oxygens_on_one_Si": 6, "O_O_bonds": 0}, "structure_from_the_learned_potentials": {"cell_angstrom": [10.5, 10.5, 30.0], "elements": "O O O O O O O O Si O Si O O O Si O Si O O Si O Si O O Si Si Si O O O Si O O O Si O Si O O O Si O O O O O O O O Si Si Si Si O Si O O O O Si O O Si O Si O Si O O O Si Si Hf O O Hf Hf O O O O Hf O O O O O Hf O Hf O O O O Hf O O Hf O Hf O Hf O O O O O O Hf O O O O Hf Hf Hf O Hf O O Hf O O O Hf O Hf O O O Hf Hf O O Hf O Hf O O O Hf O Hf O O O Te Te O Te O Te Zr Zr O O O O O O O O Te O O O Te O", "tags": "001010101101101100101000000111100101010101101000101000101111001110101011212122221212212111121121211212122211222212112122112122122122112111121211111111111111111111111111", "positions_angstrom": [[5.346, 7.885, 5.669], [6.791, 5.822, 6.07], [6.592, 0.693, 10.363], [0.037, 2.566, 6.885], [5.172, 7.676, 12.82], [3.437, 4.273, 8.304], [1.105, 9.716, 10.486], [1.665, 0.792, 5.917], [2.676, 9.198, 10.82], [8.922, 1.796, 10.09], [1.586, 2.216, 6.679], [7.745, 4.246, 10.438], [10.238, 7.545, 10.881], [2.336, 8.826, 7.415], [8.032, 0.533, 9.631], [1.596, 3.372, 9.982], [7.77, 0.373, 6.518], [4.191, 5.452, 6.045], [7.607, 2.111, 12.29], [1.474, 7.513, 7.892], [5.083, 1.625, 12.426], [8.383, 5.905, 6.339], [7.542, 0.557, 8.113], [5.347, 9.317, 7.865], [9.937, 8.491, 6.129], [5.214, 8.133, 8.98], [2.143, 9.734, 6.054], [1.274, 5.437, 11.518], [6.533, 9.9, 12.481], [3.804, 8.643, 9.765], [10.136, 9.163, 11.036], [5.153, 6.782, 8.065], [8.458, 3.424, 8.204], [2.551, 2.396, 12.56], [2.932, 2.97, 9.119], [3.295, 10.499, 11.545], [5.375, 6.476, 6.468], [7.784, 7.61, 12.403], [8.534, 5.994, 7.964], [2.298, 7.884, 11.763], [9.028, 3.075, 6.706], [8.286, 8.479, 14.847], [10.063, 4.986, 9.604], [8.937, 9.77, 6.219], [9.942, 3.466, 11.699], [9.098, 7.178, 5.592], [3.725, 9.862, 5.613], [1.899, 6.135, 7.112], [8.921, 9.748, 10.114], [8.52, 4.809, 9.075], [6.424, 8.341, 11.95], [2.922, 4.879, 6.873], [5.168, 9.394, 6.237], [10.449, 7.977, 7.584], [8.998, 8.015, 13.453], [0.84, 8.941, 5.35], [6.214, 8.096, 10.305], [0.844, 1.112, 14.099], [9.786, 9.276, 12.649], [1.734, 2.51, 13.978], [6.382, 10.398, 5.804], [2.355, 1.893, 8.065], [1.236, 6.933, 10.939], [3.884, 2.279, 10.221], [6.464, 0.95, 11.954], [8.192, 1.866, 6.01], [3.642, 1.579, 11.689], [2.261, 3.598, 6.081], [1.741, 7.055, 9.402], [8.988, 4.465, 5.855], [0.484, 4.252, 10.717], [8.499, 2.932, 11.173], [3.991, 2.519, 24.225], [10.298, 7.786, 16.609], [2.702, 4.272, 24.595], [5.591, 7.736, 19.465], [1.326, 4.271, 23.125], [0.204, 9.521, 22.828], [7.984, 6.014, 22.634], [7.978, 9.516, 22.634], [6.176, 5.293, 14.154], [3.988, 9.519, 24.226], [9.285, 3.986, 20.243], [5.457, 6.02, 22.827], [5.142, 7.769, 24.646], [6.878, 4.211, 21.08], [2.73, 9.519, 22.642], [5.137, 4.358, 18.685], [6.299, 4.181, 16.85], [0.309, 4.767, 19.072], [0.707, 4.809, 17.031], [7.948, 7.768, 24.586], [6.755, 0.737, 20.9], [6.639, 5.937, 19.07], [1.325, 7.772, 23.127], [9.32, 9.578, 18.804], [2.697, 0.769, 24.596], [2.805, 9.488, 20.473], [1.7, 7.792, 21.065], [3.994, 6.019, 24.223], [9.314, 0.846, 20.672], [6.577, 4.27, 23.12], [2.548, 8.284, 16.946], [10.388, 7.772, 24.65], [5.144, 4.27, 24.647], [2.7, 7.772, 24.598], [2.022, 6.104, 15.112], [1.522, 4.356, 20.909], [9.236, 9.519, 24.218], [2.734, 6.023, 22.641], [0.206, 2.521, 22.829], [5.452, 9.521, 22.83], [4.245, 6.38, 18.627], [9.238, 2.52, 24.218], [5.39, 0.823, 19.073], [0.255, 0.69, 19.195], [5.14, 0.77, 24.649], [2.81, 2.587, 20.519], [7.947, 0.772, 24.583], [10.387, 0.77, 24.647], [0.18, 5.383, 15.028], [3.896, 0.708, 17.341], [7.95, 4.272, 24.596], [7.191, 7.743, 20.911], [6.57, 0.771, 23.117], [7.98, 2.528, 22.634], [8.09, 9.691, 20.451], [0.209, 6.022, 22.834], [10.391, 4.268, 24.649], [1.5, 0.88, 20.972], [1.323, 0.771, 23.125], [9.238, 6.018, 24.22], [4.237, 9.232, 18.774], [3.555, 4.347, 17.264], [6.572, 7.771, 23.117], [4.27, 7.772, 20.902], [2.939, 6.159, 20.559], [2.773, 2.594, 15.202], [4.01, 0.751, 20.563], [2.732, 2.517, 22.643], [8.068, 5.784, 20.497], [5.454, 2.521, 22.829], [7.966, 2.509, 20.461], [6.441, 2.635, 19.123], [0.716, 3.75, 14.076], [8.676, 4.814, 15.526], [1.062, 10.233, 15.4], [8.132, 1.676, 16.712], [1.086, 0.956, 16.887], [8.732, 8.677, 16.88], [4.054, 4.384, 20.464], [7.044, 5.607, 15.916], [2.598, 6.179, 17.03], [2.692, 2.43, 17.177], [9.557, 6.284, 19.326], [9.959, 6.758, 13.74], [2.96, 10.129, 15.113], [1.387, 2.587, 18.912], [9.125, 0.042, 16.248], [1.544, 9.769, 19.03], [6.582, 0.791, 17.177], [6.62, 9.491, 19.1], [4.028, 9.393, 16.671], [4.029, 2.521, 18.813], [4.554, 6.81, 15.633], [9.017, 1.952, 18.369], [4.469, 6.206, 13.88], [1.765, 6.126, 18.946]]}, "structure_after_r2SCAN": {"cell_angstrom": [10.5, 10.5, 30.0], "elements": "O O O O O O O O Si O Si O O O Si O Si O O Si O Si O O Si Si Si O O O Si O O O Si O Si O O O Si O O O O O O O O Si Si Si Si O Si O O O O Si O O Si O Si O Si O O O Si Si Hf O O Hf Hf O O O O Hf O O O O O Hf O Hf O O O O Hf O O Hf O Hf O Hf O O O O O O Hf O O O O Hf Hf Hf O Hf O O Hf O O O Hf O Hf O O O Hf Hf O O Hf O Hf O O O Hf O Hf O O O Te Te O Te O Te Zr Zr O O O O O O O O Te O O O Te O", "tags": "001010101101101100101000000111100101010101101000101000101111001110101011212122221212212111121121211212122211222212112122112122122122112111121211111111111111111111111111", "positions_angstrom": [[5.346, 7.885, 5.669], [6.791, 5.822, 6.07], [6.678, 0.724, 10.37], [0.037, 2.566, 6.885], [5.297, 7.666, 12.674], [3.437, 4.273, 8.304], [1.218, 9.8, 10.274], [1.665, 0.792, 5.917], [2.728, 9.271, 10.766], [8.983, 1.842, 10.094], [1.586, 2.216, 6.679], [7.766, 4.26, 10.45], [10.287, 7.665, 10.747], [2.336, 8.826, 7.415], [8.092, 0.594, 9.596], [1.618, 3.385, 9.99], [7.77, 0.373, 6.518], [4.191, 5.452, 6.045], [7.702, 2.124, 12.313], [1.474, 7.513, 7.892], [5.176, 1.674, 12.369], [8.383, 5.905, 6.339], [7.542, 0.557, 8.113], [5.347, 9.317, 7.865], [9.937, 8.491, 6.129], [5.214, 8.133, 8.98], [2.143, 9.734, 6.054], [1.293, 5.511, 11.465], [6.596, 9.93, 12.477], [3.854, 8.651, 9.771], [10.247, 9.289, 10.825], [5.153, 6.782, 8.065], [8.458, 3.424, 8.204], [2.731, 2.602, 12.334], [2.932, 2.97, 9.119], [3.336, 10.569, 11.51], [5.375, 6.476, 6.468], [7.965, 7.757, 12.345], [8.534, 5.994, 7.964], [2.288, 8.002, 11.729], [9.028, 3.075, 6.706], [8.681, 8.689, 14.705], [10.073, 4.983, 9.58], [8.937, 9.77, 6.219], [9.995, 3.517, 11.715], [9.098, 7.178, 5.592], [3.725, 9.862, 5.613], [1.899, 6.135, 7.112], [9.02, 9.806, 9.912], [8.52, 4.809, 9.075], [6.551, 8.385, 11.881], [2.922, 4.879, 6.873], [5.168, 9.394, 6.237], [10.449, 7.977, 7.584], [9.266, 8.256, 13.25], [0.84, 8.941, 5.35], [6.298, 8.139, 10.243], [1.204, 1.442, 14.032], [9.923, 9.544, 12.414], [2.067, 2.841, 13.795], [6.382, 10.398, 5.804], [2.355, 1.893, 8.065], [1.261, 7.014, 10.914], [3.99, 2.27, 10.1], [6.559, 0.977, 11.957], [8.192, 1.866, 6.01], [3.767, 1.632, 11.587], [2.261, 3.598, 6.081], [1.805, 7.066, 9.386], [8.988, 4.465, 5.855], [0.515, 4.298, 10.704], [8.559, 2.969, 11.191], [4.833, 2.876, 23.788], [10.935, 7.879, 16.126], [3.544, 4.63, 24.158], [6.395, 8.07, 18.977], [2.168, 4.628, 22.688], [1.045, 9.879, 22.392], [8.825, 6.372, 22.197], [8.82, 9.873, 22.197], [6.657, 5.386, 13.842], [4.83, 9.876, 23.789], [10.07, 4.326, 19.774], [6.298, 6.377, 22.39], [5.984, 8.126, 24.209], [7.684, 4.552, 20.642], [3.572, 9.877, 22.205], [5.892, 4.68, 18.262], [6.941, 4.426, 16.458], [1.096, 5.15, 18.694], [1.409, 5.242, 16.667], [8.79, 8.125, 24.15], [7.571, 1.093, 20.468], [7.423, 6.264, 18.619], [2.167, 8.129, 22.69], [10.156, 9.803, 18.429], [3.539, 1.127, 24.16], [3.639, 9.82, 20.042], [2.528, 8.141, 20.638], [4.835, 6.376, 23.786], [10.121, 1.175, 20.236], [7.419, 4.628, 22.683], [3.26, 8.646, 16.437], [11.23, 8.129, 24.213], [5.986, 4.627, 24.21], [3.542, 8.13, 24.161], [2.712, 6.401, 14.636], [2.328, 4.71, 20.477], [10.078, 9.876, 23.781], [3.575, 6.38, 22.204], [1.048, 2.879, 22.392], [6.294, 9.879, 22.393], [5.01, 6.692, 18.209], [10.08, 2.878, 23.782], [6.222, 1.185, 18.619], [1.071, 0.992, 18.782], [5.981, 1.128, 24.212], [3.616, 2.928, 20.091], [8.788, 1.129, 24.146], [11.228, 1.128, 24.21], [0.721, 5.834, 14.776], [4.681, 1.038, 16.878], [8.791, 4.63, 24.159], [7.977, 8.084, 20.46], [7.411, 1.128, 22.68], [8.822, 2.886, 22.198], [8.889, 10.027, 20.039], [1.051, 6.38, 22.397], [11.233, 4.626, 24.212], [2.328, 1.222, 20.534], [2.165, 1.128, 22.688], [10.08, 6.376, 23.784], [5.04, 9.51, 18.208], [4.186, 4.656, 16.928], [7.414, 8.128, 22.68], [5.097, 8.14, 20.427], [3.763, 6.512, 20.13], [3.262, 2.995, 14.859], [4.835, 1.056, 20.092], [3.573, 2.874, 22.206], [8.843, 6.13, 20.059], [6.296, 2.879, 22.392], [8.769, 2.847, 20.032], [7.234, 2.97, 18.712], [1.094, 4.099, 13.898], [9.267, 5.157, 15.192], [1.73, 10.488, 15.14], [8.956, 1.889, 16.244], [1.798, 1.214, 16.611], [9.442, 8.827, 16.621], [4.843, 4.71, 20.055], [7.571, 5.874, 15.483], [3.317, 6.521, 16.653], [3.438, 2.724, 16.802], [10.341, 6.664, 18.92], [10.361, 7.093, 13.443], [3.588, 10.587, 14.723], [2.17, 2.923, 18.506], [9.843, 0.168, 15.927], [2.361, 10.069, 18.619], [7.35, 1.144, 16.71], [7.422, 9.853, 18.677], [4.756, 9.749, 16.174], [4.828, 2.84, 18.392], [5.127, 6.83, 15.379], [9.779, 2.199, 17.91], [4.783, 6.11, 13.692], [2.536, 6.528, 18.558]]}, "run_times": ["melt and quench of 2 cells with the learned potential PET-MAD, 64 runs (168 atoms): 2,189 to 7,628 s each on 4 vCPUs (AMD EPYC, Intel Xeon).", "r²SCAN relaxation, 128 runs (168 atoms): 124 to 956 s each on 16 vCPUs (AMD EPYC, Intel Xeon).", "HSE06 single point, 3 runs (168 atoms): 392 to 545 s each on 16 vCPUs (AMD EPYC)."]}